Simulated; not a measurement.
{"formula": "PbBi2Te4", "space_group": "R-3m", "property": "dielectric response", "method": {"name": "r²SCAN perturbation theory for the field, and r²SCAN+rVV10 finite displacements for the vibrations, at 0 K", "program": "dft", "known_error": "In our tests of r²SCAN on salts of Pb or Bi, without spin–orbit coupling, the static permittivity was typically 17% from the measured one and up to 68% (12 crystals), and the electronic permittivity was typically 26% too low where it was over 10 (6 crystals)."}, "notes": ["The indices and the reflectance, at normal incidence, hold well below the gap and above the vibrations, and the polarisability is by Clausius and Mossotti's relation. A single permittivity is a mean over directions, and the single index and the reflectance follow from the mean electronic permittivity. The principal indices are listed lowest first, and the birefringence is their spread.", "Tensors have x along a and y in the plane of a and b, and a Born tensor is that of the atom at its site's listed position, with a row for each direction of the field. An element's sites are numbered in the structure's order.", "The listed frequencies are harmonic, at Γ and transverse, with each degenerate set given once. Stability away from Γ wasn't calculated.", "The remaining notes are on the crystal's structure and ground state.", "The ground state's two gaps alone don't show whether spin–orbit coupling has inverted the bands.", "Without spin–orbit coupling, the gap in r²SCAN+rVV10 of a compound of Pb, Bi or Po can be far wider than the real one, as it is in PbTe and Bi₂Te₃.", "With spin–orbit coupling a gap in r²SCAN+rVV10 is usually too narrow, unless the bands are inverted, so it needn't be nearer the real one than the gap without."], "caution": "Some of these results are doubtful; see the notes after them.", "structure": {"cell": {"a": 4.445, "c": 42.489}, "sites": [["Pb", "3a", 0, 0, 0], ["Bi", "6c", 0, 0, 0.4267], ["Te", "6c", 0, 0, 0.1329], ["Te", "6c", 0, 0, 0.2876]], "relaxed_in": "r²SCAN+rVV10", "starting_structure": "a calculated one from the Materials Project"}, "values": {"static_permittivity": 87.9, "electronic_permittivity": 24.6, "ionic_permittivity": 63.3, "refractive_index": 4.96, "principal_refractive_indices": [4.518, 5.167, 5.167], "birefringence": 0.65, "reflectance_below_the_gap": 0.441, "electronic_polarisability_Å3_per_formula_unit": 51.3, "static_permittivity_tensor": [[115, 0, 0], [0, 115, 0], [0, 0, 32.7]], "electronic_permittivity_tensor": [[26.7, 0, 0], [0, 26.7, 0], [0, 0, 20.4]], "born_charges_e": [{"site": "Pb", "mean": 5.4, "tensor": [[5.59, 0, 0], [0, 5.59, 0], [0, 0, 5.04]]}, {"site": "Bi", "mean": 6.23, "tensor": [[7.6, 0, 0], [0, 7.6, 0], [0, 0, 3.49]]}, {"site": "Te1", "mean": -3.37, "tensor": [[-4.49, 0, 0], [0, -4.49, 0], [0, 0, -1.13]]}, {"site": "Te2", "mean": -5.56, "tensor": [[-5.9, 0, 0], [0, -5.9, 0], [0, 0, -4.88]]}], "infrared_active_frequencies_cm-1": [48, 59, 74, 101, 105, 137], "permittivity_that_each_adds": [1.12, 57.4, 0.06, 3.91, 0.7, 0.13], "other_optical_frequencies_cm-1": [29, 46, 91, 108, 115, 143], "highest_polar_longitudinal_frequency_cm-1": 141}, "ground_state": {"method": "r²SCAN+rVV10", "program": "dft", "energy_above_hull_meV_per_atom": 0, "magnetic_order": "none"}, "notes_on_the_results": {"notes": ["The least direct gap is only 0.78 eV in r²SCAN+rVV10, whose gaps are usually too narrow, and spin–orbit coupling is left out, so the electronic permittivity and the figures that follow from it may be far off.", "Of the 63.3 that the ions add to the mean permittivity, 57.4 comes from the vibration at 59 cm⁻¹ (kinetic energy 57% Te, 23% Bi and 20% Pb). The lowest vibration that adds 0.1 or more is at 48 cm⁻¹ (57% Pb, 27% Bi and 16% Te), and adds 1.12. The polar vibrations' mean frequency, weighted by what each adds and taken over inverse squares, is 61 cm⁻¹.", "The lowest optical vibration's kinetic energy is 71% Bi and 29% Te, and the highest one's 54% Te and 46% Bi.", "Spin–orbit coupling more than halves the gap in r²SCAN+rVV10, so these values, which leave it out, may be far off.", "The structure's symmetry forbids piezoelectricity.", "The remaining notes are on the crystal's structure and ground state.", "Learned potentials relaxed some other structures of this formula and put them higher, and DFT didn't calculate them, so one may still be lower."]}, "run_times": {"this_property": ["r²SCAN+rVV10 finite-difference Γ-point phonons with their ground state (7 atoms, 169 k-points): 2.0 min on 4 vCPUs (Intel Xeon 6975P-C).", "r²SCAN DFPT permittivity and Born charges with their ground state (7 atoms, 169 k-points, 289-point k-mesh for the density and further k-points of its own for the field's response): 3.6 min on 4 vCPUs (Intel Xeon 6975P-C).", "Together these used 23 vCPU-minutes."]}}